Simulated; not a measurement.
{"formula": "RbI", "space_group": "Fm-3m", "property": "the elastic constants, and the bulk, shear and Young's moduli", "method": {"name": "small strains, starting from the crystal as relaxed in MS2", "program": "VASP 6.6.1", "run_in": "MS2", "as_run": ["VASP strained the relaxed crystal, in MS2."], "in_general": "The cell is strained slightly along each independent direction, its atoms are relaxed, and the elastic constants are read from the stresses, in the ground state's own method and magnetic order. The moduli are Hill's means for a dense polycrystal at 0 K. They say how a perfect crystal gives at first, and nothing of when it yields or breaks. Our DFT code, VASP or ABINIT gives the forces and stresses, and our own scripts fit the constants to them. Outside our DFT code they also relax the atoms, and they correct VASP's stress for its cutoff."}, "notes": ["VASP strained the relaxed crystal, in MS2."], "caution": "Some of these results are doubtful; see the notes after them.", "structure": {"cell": {"a": 7.377}, "sites": [["Rb", "4a", 0, 0, 0], ["I", "4b", 0.5, 0.5, 0.5]], "relaxed_in": "MS2", "starting_structure": "a measured one from the Crystallography Open Database"}, "values": {"bulk_modulus_in_GPa": 11, "shear_modulus_in_GPa": 5, "Young's_modulus_in_GPa": 14}, "notes_on_the_results": {"notes": ["Elastic constants in GPa (atoms relaxed under strains of about 1%): C₁₁ = 26.6, C₁₂ = 3.0, C₄₄ = 3.0.", "A polycrystal, by Hill's mean: bulk modulus 10.8 GPa, shear modulus 5.4 GPa, Young's modulus 13.9 GPa, Poisson's ratio 0.29. The crystal is so anisotropic that the mean is only a rough guide, since Reuss's and Voigt's bounds put the shear modulus between 4.3 and 6.5 GPa."]}, "run_times": {"this_calculation": ["The learned potential PET-OMat, finite-difference Hessian to precondition DFT's relaxation, 2 runs (2 atoms): 1 s each on 4 vCPUs (AMD EPYC).", "VASP, MS2 relaxation in a fixed cell for the elastic constants, 2 runs (2 atoms, 6×6×6 k-mesh, 1 step): 52 to 60 s each on 4 vCPUs (AMD EPYC).", "Together these used 7.6 vCPU-minutes."]}}